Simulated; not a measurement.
{"formula": "ZrW2O8", "space_group": "P2_13", "property": "a calculation that gave no result", "of": "a U for most anions' p and metals' d shells, and the gap", "method": {"name": "ACBN0, starting from the crystal as relaxed in r²SCAN", "program": "Octopus 16.4", "in_general": "ACBN0 gives most anions' p shells and most metals' filled or filling d shells a U, from their Hartree–Fock energy, self-consistently in PBEsol without spin–orbit coupling. Its orbitals aren't orthogonalised, which can change gaps by 1 eV. A magnet starts from its ground state's order, and its orbitals' states aren't searched. On 67 crystals, four magnetic, our tests missed measured gaps by 0.5 eV on average, and by up to 2.4. Our own scripts read the gaps from them."}, "notes": ["Its times may leave out other runs that it had begun."], "structure": {"cell": {"a": 9.21}, "sites": [["Zr", "4a", 0.2516, 0.2516, 0.2516], ["W", "4a", 0.5914, 0.5914, 0.5914], ["W", "4a", 0.8497, 0.8497, 0.8497], ["O", "4a", 0.484, 0.484, 0.484], ["O", "4a", 0.7409, 0.7409, 0.7409], ["O", "12b", 0.036, 0.8064, 0.8166], ["O", "12b", 0.0442, 0.3036, 0.188]], "relaxed_in": "r²SCAN", "starting_structure": "a measured one from the Crystallography Open Database"}, "notes_on_the_results": {"notes": ["The calculation was stopped at our limit on time or memory, which doesn't show that ACBN0 fails here."]}, "run_times": {"this_calculation": ["Octopus, PBEsol ACBN0 self-consistent DFT+U ground state, unfinished (44 atoms, 2×2×2 k-mesh, 54×54×54 real-space grid): 5.8 h on 32 vCPUs (Intel Xeon)."]}}